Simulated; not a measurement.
{"formula": "Ba5Mn3O12Cl", "space_group": "P6_3/m", "property": "relaxed structure and formation energy", "method": {"name": "r²SCAN+U (U = 1.7 eV on Mn)", "program": "dft", "known_error": "On oxides and halides with a U in our tests, it missed measured formation enthalpies by 0.03 eV per atom and volumes by 1% on average. Its competing phases and elements may have used any of our builds. Put on one zero, their energies agreed within 0.13 meV per atom in nine of ten, but about one magnetic run in fifty ended in another state."}, "notes": ["A learned potential took the relaxation's first steps, and DFT finished it. No distortion of lower symmetry was looked for, except any that an order of spins or orbitals brings, so the crystal may be unstable against one.", "The hull is built from a list of measured and predicted phases of these elements, in the same method. Most of those were relaxed by a learned potential and then loosely by DFT, which in a few left the potential's cell as it was.", "The energies of the metals with a U, and of O₂, F₂ and Cl₂, each have a shift that is fitted to measured formation enthalpies.", "A label such as Ba1 counts that element's sites, in the structure's order.", "The formation energy is relative to bcc Ba, Mn's fitted energy, Cl₂'s fitted energy and O₂'s fitted energy.", "Our list of phases has no other structure of this formula, so none was compared.", "In our tests on oxides, the gap in r²SCAN with a U missed measured ones by 0.5 eV on average, and was about as often too wide as too narrow.", "r²SCAN+U can choose the wrong magnetic order, or give one to a crystal that really has none."], "caution": "Some of these results are doubtful; see the notes after them.", "values": {"formation_energy_eV_per_atom": -2.505, "energy_above_hull_meV_per_atom": 0, "band_gap_eV": 2.16, "gap_is_direct": true, "least_direct_gap_eV": 2.16, "density_g_per_cm3": 4.84, "volume_Å3_per_atom": 17.64, "magnetic_order": "ferrimagnetic", "kind_of_order_is_decided_in_this_method": false, "net_moment_μB_per_formula_unit": 2.0, "dimensions_of_bonding": 3, "is_polar": false, "nearest_neighbours_Å": {"Mn–O": 1.69, "Ba–O": 2.59, "Ba–Cl": 3.29}, "neighbours": {"Ba1": "9 O (3 at 2.74, 3 at 2.75 and 3 at 3.00 Å)", "Ba2": "6 O at 2.59 to 2.95 Å and 2 Cl at 3.29 Å", "Mn": "4 O (3 at 1.69 and 1 at 1.70 Å) [MnO₄ tetrahedron, angles 106 to 113°]", "Cl": "6 Ba at 3.29 Å", "O1, O2 and O3": "1 Mn at 1.69 to 1.70 Å and 3 Ba at 2.59 to 3.00 Å"}, "shortest_distances_of_other_pairs_Å": {"Ba–Mn": 3.49, "Ba–Ba": 3.86}, "lowest_mixture_of_other_formulas": [{"formula": "BaMnO3", "space_group": "P6_3/mmc", "share_of_atoms": 0.714, "formation_energy_eV_per_atom": -2.539, "structure_is_from": "the Materials Project"}, {"formula": "BaO2", "space_group": "I4/mmm", "share_of_atoms": 0.214, "formation_energy_eV_per_atom": -2.186, "structure_is_from": "the Materials Project"}, {"formula": "BaCl2", "space_group": "Fm-3m", "share_of_atoms": 0.071, "formation_energy_eV_per_atom": -2.935, "structure_is_from": "the Materials Project"}], "energy_above_that_mixture_meV_per_atom": -13}, "structure": {"cell": {"a": 10.504, "c": 7.755}, "sites": [["Ba", "4f", "1/3", "2/3", 0.0008], ["Ba", "6h", 0.2585, 0.0116, 0.25], ["Mn", "6h", 0.0348, 0.6298, 0.25], ["Cl", "2b", 0, 0, 0], ["O", "6h", 0.1233, 0.5316, 0.25], ["O", "6h", 0.4785, 0.3282, 0.25], ["O", "12i", 0.0977, 0.7404, 0.0758]], "relaxed_in": "r²SCAN+U (U = 1.7 eV on Mn)", "before_relaxation": {"source": "a calculated one from the Materials Project", "space_group": "P6_3/m", "cell": {"a": 10.667, "c": 7.853}, "sites": [["Ba", "4f", "1/3", "2/3", 0.0017], ["Ba", "6h", 0.2571, 0.0089, 0.25], ["Mn", "6h", 0.0333, 0.6295, 0.25], ["Cl", "2b", 0, 0, 0], ["O", "6h", 0.123, 0.532, 0.25], ["O", "6h", 0.4789, 0.3269, 0.25], ["O", "12i", 0.0967, 0.7408, 0.0755]]}}, "notes_on_the_results": {"notes": ["The lowest orders that were compared lie within 1 meV per magnetic atom of each other, so in this method the crystal would order only below about 10 K, if at all, unless other pairs of spins couple more strongly.", "Through its 9 O, Ba1 shares faces with 2 Ba, edges with 6 Ba and 3 Mn, and corners with 3 Mn. Through its 2 Cl and 6 O, Ba2 shares edges with 10 Ba and 1 Mn, and corners with 2 Ba and 4 Mn. Through its 4 O, Mn shares edges with 3 Ba, and corners with 6 Ba.", "The BaCl₂ in the mixture lies 4 meV per atom below its usual form, which is in space group Pnma (COD 1528836).", "The relaxed crystal is itself among the listed phases, one from the Materials Project, and the Materials Project or the COD lists a sample in its space group.", "The magnetic order is undecided, since the lowest states are too close to rank with confidence.", "Occupations of the d shells' natural orbitals, out of 1 for each spin, with U = 1.7 eV on Mn: Mn, majority 0.99 × 2, 0.49, 0.48 × 2 and minority 0.39 × 2, 0.38, 0.26 × 2.", "The electrons with a U may settle in several states, and this is the lowest that a search found in this cell.", "The band gap is direct, at a point near k = (0.09, 0.03, 0). Both edges of the gap belong to the majority spin. Here k is in the reciprocal axes of the conventional cell."]}, "run_times": {"relaxation_and_ground_state": ["The learned potential PET-OMat, first guess at the structure, which DFT may not use (42 atoms): 12 s on 4 vCPUs (AMD EPYC).", "r²SCAN+U single point, 23 runs (spin-polarised): from 14 s (42 atoms, 3×3×3 k-mesh, light settings) to 1.9 min (42 atoms, 80 k-points) on 16 vCPUs (AMD EPYC), summing to 15 min.", "r²SCAN+U single point (42 atoms, 3×3×3 k-mesh, light settings): 18 s on 4 vCPUs (AMD EPYC).", "r²SCAN+U search for the lowest filling of the orbitals (42 atoms, 2×2×2 k-mesh, spin-polarised, light settings): 2.8 min on 4 vCPUs (AMD EPYC).", "r²SCAN+U search for the lowest filling of the orbitals (42 atoms, 2×2×2 k-mesh, spin-polarised, light settings): 41 s on 16 vCPUs (AMD EPYC).", "r²SCAN+U relaxation (42 atoms, 3×3×3 k-mesh, spin-polarised, 5 steps): 28 s on 16 vCPUs (AMD EPYC).", "r²SCAN+U single point with band energies, 3 runs (42 atoms, 80 k-points, spin-polarised): from 2.1 min (bands at 21 k-points) to 2.4 min (bands at 40 k-points) on 16 vCPUs (AMD EPYC), summing to 6.7 min.", "Together these used 6.3 vCPU-hours."]}}